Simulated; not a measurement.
{"formula": "TlHgGaF6", "space_group": "P312", "property": "point defect", "of": {"defect": "F vacancy"}, "method": {"name": "DD-RSH-CAM supercell at one k-point, with the atoms held where r²SCAN left them after a search in PBEsol, and corrected for its size", "program": "VASP 6.6.1, with our DFT code for the band gap and the permittivities, and pydefect 0.10.1 for the correction", "known_error": "Seven anion vacancies' levels were 0.2 eV from measured ones on average."}, "notes": ["Charges from +1 to −1 were calculated, in a supercell of 54 atoms whose images lie 9.9 Å apart. There, at one mean-value k-point, away from Γ, VASP relaxed eight defect structures with PBEsol, and then, with r²SCAN, the best at each charge that the defect held. A relaxation stops, often at its first step in the second functional, once it is predicted to gain under 4 meV more in the first or 8 meV in the second, and that gain is counted. One that runs out of steps may have up to 50 meV left. The size correction (after Kumagai and Oba) uses a static permittivity of 8.3 to 15.1 by axis.", "Only the nearest neighbours are listed, so longer bonds may be left out.", "In our tests on seven alkali halides, DD-RSH-CAM's gap was within 0.45 eV of the measured one in five, and 0.8 and 1.3 eV too wide in the two fluorides. So this gap may be too wide, and levels may lie nearer one edge or both than is given.", "The remaining notes are on the crystal's structure and ground state.", "Without spin–orbit coupling, the gap in r²SCAN of a halide of Tl or Pb is typically about 10% too narrow."], "caution": "Some of these results are doubtful; see the notes after them.", "structure": {"cell": {"a": 5.726, "c": 5.65}, "sites": [["Tl", "1a", 0, 0, 0], ["Hg", "1d", "1/3", "2/3", 0.5], ["Ga", "1f", "2/3", "1/3", 0.5], ["F", "6l", 0.4016, 0.0525, 0.6914]], "relaxed_in": "r²SCAN", "starting_structure": "a calculated one from the Alexandria database"}, "values": {"host_band_gap_eV": 6.07, "stable_charges": null, "transition_levels": [{"charges": "+1/-1", "above_valence_band_eV": null, "below_conduction_band_eV": null}]}, "ground_state": {"method": "r²SCAN", "program": "our DFT code", "energy_above_hull_meV_per_atom": 36, "magnetic_order": "none"}, "notes_on_the_results": {"notes": ["VASP then ran DD-RSH-CAM on three of the defect's structures and on the perfect cell, with the atoms held. Those are the states that were stable in r²SCAN or might become so, and the hybrid hasn't tested any other charge. The valence-band top is the perfect cell's highest level, moved by r²SCAN's step from its k-point to the true top, and the gap of 6.1 eV is DD-RSH-CAM's by our DFT code. These values leave out spin–orbit coupling, which narrows the ground state's gap by 0.03 eV. DD-RSH-CAM's share of exact exchange falls from 100% at short range to 39% at long range, which is the inverse of the crystal's electronic permittivity, and is half way between at 0.4 Å.", "The study in r²SCAN has these doubts. At a charge of −1, but for the move of the conduction-band bottom to HSE06's, electrons are bound hardly more deeply than in the perfect crystal, if at all, and may lie on the host. So that charge isn't counted. Whether a charge more negative than +1 is stable isn't known, since that turns on an energy that this method can't give. The hybrid ran only on its structures, so a level beside a charge of −1 isn't settled here either.", "As the Fermi level rises through the gap, the defect's charge seems to go from +1 to −1. (+1/−1) isn't settled, and came out 3.80 eV above the valence-band top and 2.28 eV below the conduction-band bottom. It takes more than one electron at once (negative U), and there the charge 0 lies 0.22 eV higher.", "Counting from the valence-band top, the study from r²SCAN's energies, in HSE06's gap of 3.9 eV, has (+1/−1) at 2.28 eV. That puts (+1/−1) 1.61 eV below HSE06's conduction-band bottom. Not all of that study's levels are settled.", "At a charge of +1, its nearest Ga (at first 1.90 Å away) moves about 0.35 Å outwards, and its nearest Hg (at first 2.31 Å away) moves about 0.3 Å outwards. At a charge of −1, one Hg atom nearby moves 1.2 Å towards the site, and then has 4 F at 2.49 to 2.99 Å and 1 Ga at 2.64 Å."]}, "run_times": {"this_property": ["Our DFT code, r²SCAN DFPT permittivity and Born charges with their ground state (9 atoms, 4×4×4 k-mesh, further k-points of its own for the field's response): 39 s on 4 vCPUs (Intel Xeon).", "Our DFT code, RPA@r²SCAN dielectric matrix at one q-point with its ground state (9 atoms, 3 k-points, 669 empty bands, 150 eV screening cutoff): 12 s on 16 vCPUs (Intel Xeon).", "Our DFT code, DD-RSH-CAM single point (9 atoms, 4×4×4 k-mesh): 27 s on 16 vCPUs (Intel Xeon).", "Our DFT code, DD-RSH-CAM's screened stand-in single point with band energies (9 atoms, 4×4×4 k-mesh, bands at 1 k-point): 20 s on 16 vCPUs (AMD EPYC).", "Our DFT code, r²SCAN single point (9 atoms, 7×7×7 k-mesh): 8 s on 4 vCPUs (AMD EPYC).", "Our DFT code, HSE06 single point with band energies (9 atoms, 4×4×4 k-mesh, bands at 1 k-point): 15 s on 16 vCPUs (AMD EPYC).", "Our DFT code, r²SCAN single point with band energies (9 atoms, 5×5×5 k-mesh, bands at 4 k-points): 5 s on 4 vCPUs (AMD EPYC).", "Our DFT code, r²SCAN DFPT Γ-point phonons, permittivity and Born charges with their ground state (9 atoms, 4×4×4 k-mesh, further k-points of its own for the field's response): 11 s on 16 vCPUs (AMD EPYC).", "pydefect, finite-size charge corrections, 9 runs: 2 to 3 s each on 4 vCPUs (AMD EPYC), summing to 22 s.", "Its runs, timed or not, include those on the perfect crystal, and the semilocal search for the defect's structures."]}}